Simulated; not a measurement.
{"material": "amorphous Zr₃₆Hf₃₃Ta₃₁ oxide", "family": "amorphous high-κ oxides", "design": {"base": "Hf", "second": "Zr", "second_percent": 36, "third": "Ta", "third_percent": 31, "fourth": null, "fourth_percent": 0, "nitrogen": 0}, "nominal_atomic_percent": {"Hf": 10.46, "O": 68.3, "Ta": 9.83, "Zr": 11.41}, "method": "One cell of this glass, which learned potentials quenched from the melt and DFT then relaxed. One cell's values scatter about the glass's. Springs kept the hot anions from pairing. So fast a quench leaves more disorder than a real glass has, and the composition may really crystallise or unmix. VASP then calculated the cells in r²SCAN+rVV10 at one k-point, without spin. A cell counts as relaxed if no force is over 0.15 eV/Å. A learned potential proposes how the ions follow a strain or a field, and directions in which it slides are pinned. That can leave one cell's modulus a fifth too high. The moduli are Voigt's averages, an upper bound. Neighbours are counted within 1.32 times the cation's usual distance to its three nearest anions, and their means are over the cations. The mean bond length averages each kind of bond's median. The formation energy is from the elements' crystals and molecules, whose runs had their own cutoff and k-meshes, with no correction. The electrons' responses are plain r²SCAN's. The spectrum is of independent electrons on a finer mesh, with the empty bands raised by HSE06's shift. Tauc's line is fitted where α is 30,000 to 200,000 per cm, and no gap is given where it ends well below the cells' lowest transitions. The index is at 633 nm, from ε∞ in a finite field, with that spectrum's dispersion.", "check_against_measurements": {"summary": "Against measurements on dense films and bulk glasses of oxides and oxynitrides, this method's mean error, and its root-mean-square error in a change, were: density 1% low and 5% (45 cases); Young's modulus 18% low and 21% (29 cases); index 1% high and 3% (34 cases); dielectric constant κ 3% low and 37% (76 cases); Tauc gap 13% low and 23% (31 cases, and 1 with no value). Over amorphous materials of all sorts, they were 1% high and 2% for 50 bond lengths, and 1% high and 13% for 53 coordination numbers. No formation energy or thermal conductivity was compared.", "properties": {"density": {"bar": "met", "least_change_taken_as_resolved": "12%"}, "Young's modulus": {"bar": "missed, with an error in a change of 21% (23% among films), against a bar of 11% and 64% for predicting no change", "least_change_taken_as_resolved": "26%"}, "refractive index": {"bar": "missed, with an error in a change of 4.1% among films, against a bar of 3.5% and 19% for predicting no change", "least_change_taken_as_resolved": "7%"}, "dielectric constant κ": {"bar": "missed, with an error in a change of 37% (45% among films), against a bar of 15% and 90% for predicting no change", "least_change_taken_as_resolved": "57%"}, "Tauc gap": {"bar": "missed, with an error in a change of 23%, against a bar of 9% and 39% for predicting no change", "least_change_taken_as_resolved": "26%"}, "mean bond length": {"bar": "missed, with an error in a change of 2.7% among films, against a bar of 2% and 22% for predicting no change", "least_change_taken_as_resolved": "4%"}, "mean coordination number": {"bar": "missed, with an error in a change of 13% (15% among films), against a bar of 10% and 69% for predicting no change", "least_change_taken_as_resolved": "17%"}}}, "known_limit": "In the comparison with measurements, five of nine films with much La or Zr had a calculated κ of 1.6 to 1.8 times the measured one, though two of LaLuO₃ had a third too little. So a rise in κ that comes from adding either may not be real.", "atoms_in_the_cell": {"Hf": 10, "O": 69, "Ta": 10, "Zr": 12}, "density_g_per_cm3": 7.518, "youngs_modulus_gpa": 143.343, "mean_coordination": 6.344, "mean_bond_length_angstrom": 2.088, "formation_energy_ev_per_atom": -3.459, "static_dielectric_constant": 18.385, "refractive_index": 2.146, "tauc_gap_ev": 4.725, "bulk_modulus_gpa": 126.379, "shear_modulus_gpa": 54.671, "electronic_dielectric_constant": 4.44, "hse06_gap_between_levels_at_gamma_ev": 4.567, "failures": [], "structure_from_the_learned_potential": {"cubic_cell_side_angstrom": 10.868, "positions_angstrom": {"Hf": [[2.121, 8.425, 8.453], [9.433, 6.167, 4.727], [10.013, 3.331, 6.471], [6.085, 3.474, 9.311], [4.037, 3.204, 6.874], [8.773, 3.271, 2.727], [1.839, 8.803, 4.45], [6.622, 6.458, 2.597], [3.365, 0.42, 2.535], [6.426, 9.639, 0.606]], "O": [[7.891, 2.257, 9.254], [0.159, 10.327, 5.128], [9.06, 1.655, 6.88], [3.611, 0.986, 6.774], [4.141, 2.21, 2.29], [9.007, 7.389, 6.323], [7.914, 5.067, 3.668], [5.19, 0.143, 3.464], [8.765, 4.872, 6.371], [7.755, 4.798, 9.134], [7.239, 0.425, 4.864], [2.976, 7.192, 4.969], [4.47, 2.361, 8.809], [0.028, 4.575, 4.927], [2.455, 2.783, 5.419], [8.038, 7.63, 3.592], [4.054, 5.116, 6.49], [1.212, 9.13, 10.158], [10.26, 10.057, 1.073], [10.853, 4.006, 2.38], [0.137, 7.608, 5.011], [1.79, 4.704, 0.159], [5.158, 6.235, 4.003], [3.108, 8.33, 2.729], [3.465, 10.076, 8.942], [9.479, 10.579, 9.281], [9.984, 6.474, 2.664], [5.543, 9.064, 5.227], [9.71, 1.512, 2.808], [1.679, 9.214, 6.57], [1.674, 6.342, 8.592], [0.633, 8.729, 2.803], [6.821, 2.818, 2.977], [0.171, 2.014, 5.212], [5.499, 8.219, 10.207], [6.627, 6.198, 0.646], [2.557, 4.67, 3.561], [5.234, 2.507, 5.251], [6.782, 10.315, 9.628], [10.361, 5.181, 10.377], [9.004, 9.825, 3.584], [10.485, 3.805, 8.403], [10.18, 2.228, 10.841], [6.176, 3.49, 7.267], [6.153, 10.831, 7.283], [6.041, 2.584, 0.248], [8.609, 2.86, 4.82], [4.791, 0.002, 0.968], [3.115, 7.531, 10.839], [6.311, 7.684, 7.587], [10.855, 8.376, 8.153], [2.312, 3.461, 8.268], [8.336, 8.554, 0.885], [2.848, 10.621, 4.476], [1.849, 1.479, 10.76], [2.016, 10.323, 1.431], [4.892, 5.16, 9.563], [5.977, 8.391, 2.241], [3.889, 7.896, 7.666], [1.189, 0.885, 7.882], [1.764, 6.492, 1.977], [8.603, 7.583, 9.14], [7.197, 0.128, 1.884], [8.925, 10.051, 6.57], [8.439, 3.996, 0.884], [1.573, 1.767, 2.831], [6.607, 5.796, 6.003], [4.441, 5.892, 1.707], [10.845, 7.505, 0.644]], "Ta": [[0.279, 5.532, 1.26], [1.265, 4.684, 9.223], [10.352, 8.844, 6.424], [3.346, 6.382, 3.227], [1.769, 8.44, 1.044], [5.87, 1.646, 1.811], [1.333, 3.312, 3.99], [9.122, 3.557, 10.06], [9.61, 8.513, 2.323], [4.878, 6.513, 10.805]], "Zr": [[1.673, 0.735, 6.02], [9.237, 0.707, 4.819], [5.347, 9.301, 8.406], [9.859, 8.827, 10.039], [8.059, 0.426, 8.189], [6.844, 9.561, 3.761], [4.893, 6.897, 6.125], [5.16, 0.415, 5.522], [6.834, 3.87, 5.345], [7.845, 6.398, 7.784], [0.339, 0.963, 1.196], [2.767, 1.167, 9.1]]}}, "structure_relaxed_by_dft": {"cubic_cell_side_angstrom": 10.856, "positions_angstrom": {"Hf": [[2.11, 8.418, 8.449], [9.413, 6.172, 4.738], [10.005, 3.332, 6.461], [6.082, 3.463, 9.296], [4.03, 3.208, 6.869], [8.784, 3.288, 2.733], [1.832, 8.794, 4.436], [6.614, 6.438, 2.567], [3.37, 0.418, 2.517], [6.422, 9.632, 0.604]], "O": [[7.88, 2.254, 9.248], [0.165, 10.306, 5.103], [9.03, 1.672, 6.868], [3.605, 0.977, 6.783], [4.145, 2.216, 2.304], [8.969, 7.419, 6.309], [7.91, 5.07, 3.656], [5.192, 0.128, 3.454], [8.784, 4.896, 6.378], [7.752, 4.785, 9.134], [7.224, 0.428, 4.859], [2.97, 7.187, 4.958], [4.472, 2.356, 8.809], [0.028, 4.568, 4.916], [2.454, 2.772, 5.433], [8.029, 7.618, 3.579], [4.054, 5.11, 6.465], [1.193, 9.13, 10.15], [10.242, 10.027, 1.082], [0.013, 3.985, 2.39], [0.127, 7.593, 5.003], [1.8, 4.707, 0.163], [5.162, 6.227, 3.997], [3.107, 8.32, 2.718], [3.444, 10.058, 8.938], [9.458, 10.579, 9.281], [9.967, 6.454, 2.663], [5.542, 9.026, 5.233], [9.697, 1.512, 2.814], [1.676, 9.202, 6.553], [1.66, 6.331, 8.57], [0.622, 8.701, 2.798], [6.826, 2.827, 2.988], [0.173, 2.008, 5.206], [5.469, 8.229, 10.206], [6.626, 6.197, 0.609], [2.576, 4.646, 3.557], [5.22, 2.499, 5.241], [6.771, 10.297, 9.609], [10.364, 5.176, 10.36], [8.988, 9.81, 3.592], [10.47, 3.781, 8.406], [10.165, 2.218, 10.835], [6.171, 3.493, 7.25], [6.133, 10.824, 7.267], [6.069, 2.603, 0.264], [8.61, 2.874, 4.817], [4.782, 0.013, 0.959], [3.099, 7.518, 10.828], [6.285, 7.654, 7.609], [10.849, 8.369, 8.146], [2.313, 3.433, 8.259], [8.318, 8.541, 0.877], [2.847, 10.603, 4.459], [1.852, 1.476, 10.763], [1.995, 10.309, 1.443], [4.887, 5.152, 9.518], [5.983, 8.38, 2.232], [3.87, 7.889, 7.651], [1.173, 0.872, 7.877], [1.757, 6.482, 1.994], [8.604, 7.569, 9.124], [7.195, 0.138, 1.874], [8.921, 10.06, 6.566], [8.46, 4.034, 0.902], [1.578, 1.756, 2.831], [6.619, 5.803, 5.98], [4.465, 5.9, 1.702], [10.83, 7.483, 0.646]], "Ta": [[0.276, 5.522, 1.26], [1.264, 4.672, 9.215], [10.341, 8.838, 6.415], [3.354, 6.366, 3.227], [1.757, 8.43, 1.046], [5.879, 1.652, 1.823], [1.331, 3.304, 3.986], [9.113, 3.555, 10.048], [9.582, 8.486, 2.328], [4.869, 6.505, 10.769]], "Zr": [[1.679, 0.728, 6.018], [9.228, 0.708, 4.814], [5.325, 9.291, 8.395], [9.847, 8.828, 10.029], [8.039, 0.433, 8.175], [6.834, 9.538, 3.773], [4.894, 6.895, 6.114], [5.15, 0.43, 5.512], [6.817, 3.87, 5.32], [7.832, 6.386, 7.778], [0.329, 0.955, 1.206], [2.762, 1.172, 9.092]]}}, "run_times": ["melt and quench on the learned potential PET-MAD-S 1.6 (with VASP's single points, to correct its pressure), 6 runs (98 to 104 atoms): 5,391 to 12,077 s each on 4 vCPUs (AMD EPYC).", "r²SCAN+rVV10 relaxation in VASP, 6 runs (98 to 104 atoms): 454 to 2,474 s each on 16 vCPUs (AMD EPYC, Intel Xeon).", "r²SCAN response to a field in VASP, 4 runs (98 to 104 atoms): 1,795 to 2,354 s each on 16 vCPUs (AMD EPYC).", "r²SCAN+rVV10 force constants in VASP, 4 runs (98 to 104 atoms): 612 to 1,220 s each on 16 vCPUs (AMD EPYC).", "r²SCAN+rVV10 elastic constants in VASP, 6 runs (98 to 104 atoms): 1,059 to 1,861 s each on 16 vCPUs (AMD EPYC, Intel Xeon).", "HSE06 levels in VASP, 4 runs (98 to 104 atoms): 232 to 695 s each on 16 vCPUs (AMD EPYC).", "r²SCAN optical spectrum in VASP, 4 runs (98 to 104 atoms): 545 to 2,161 s each on 16 vCPUs (AMD EPYC, Intel Xeon)."]}